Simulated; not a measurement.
{"formula": "Y2Bi2O7", "space_group": "P2_1", "property": "refractive index and optical absorption", "method": {"name": "r²SCAN by independent particles, moved to HSE06's gap, without excitons, local fields, phonons or spin–orbit coupling", "program": "dft", "known_error": "In our tests on 54 crystals with direct gaps over 1.2 eV, it missed the refractive index measured below the gap by 3% on average, while Abbe numbers were about a quarter too high, and absorption near the edge was often only half the measured."}, "notes": ["If p, d or f levels of Bi form a band edge, spin–orbit coupling mixes them, which can brighten a weak or forbidden transition, though not one that parity forbids, and can shrink the spread between polarisations.", "The onsets share the error of HSE06's gap. In our tests on 150 semiconductors to which it gave 1 to 4 eV, HSE06 missed the measured gap by 0.3 eV on average, and was up to about 1 eV too narrow in ionic ones.", "The remaining notes are on the crystal's structure and ground state.", "The gap in r²SCAN is typically 20 to 30% too narrow, by our tests."], "structure": {"cell": {"a": 8.407, "b": 5.556, "c": 13.847, "beta": 98.23}, "sites": [["Y", "2a", 0.1226, 0, 0.0432], ["Y", "2a", 0.2721, 0.4428, 0.8702], ["Y", "2a", 0.3116, 0.8717, 0.6494], ["Y", "2a", 0.3209, 0.4459, 0.4519], ["Bi", "2a", 0.0061, 0.931, 0.7918], ["Bi", "2a", 0.0081, 0.4243, 0.5993], ["Bi", "2a", 0.3529, 0.9379, 0.2923], ["Bi", "2a", 0.4294, 0.4512, 0.154], ["O", "2a", 0.0499, 0.2257, 0.9053], ["O", "2a", 0.1023, 0.7177, 0.9246], ["O", "2a", 0.1195, 0.7049, 0.522], ["O", "2a", 0.141, 0.6971, 0.33], ["O", "2a", 0.1439, 0.5886, 0.7219], ["O", "2a", 0.1635, 0.1692, 0.3759], ["O", "2a", 0.2127, 0.2267, 0.5837], ["O", "2a", 0.2118, 0.2551, 0.1756], ["O", "2a", 0.3096, 0.7795, 0.1411], ["O", "2a", 0.3329, 0.0815, 0.8129], ["O", "2a", 0.3792, 0.3149, 0.0172], ["O", "2a", 0.4404, 0.5465, 0.3123], ["O", "2a", 0.4527, 0.6426, 0.7853], ["O", "2a", 0.4648, 0.7017, 0.5518]], "relaxed_in": "r²SCAN", "starting_structure": "a calculated one from the Alexandria database"}, "values": {"refractive_index_at_long_wavelengths": 2.21, "electronic_permittivity": 4.88, "refractive_index_at_589_nm": 2.35, "refractive_index_at_589_nm_by_polarisation": {"nearly perpendicular to the ab plane": 2.29, "along b": 2.32, "at 3° from a": 2.43}, "birefringence_at_long_wavelengths": 0.067, "birefringence_at_589_nm": 0.135, "abbe_number": null, "onset_of_direct_absorption_at_1_per_μm_eV": 2.41, "onset_above_band_gap_eV": 0.05, "onset_of_direct_absorption_at_10_per_μm_eV": 2.81, "direct_absorption_at_589_nm_per_μm": 0, "efficiency_of_an_ideal_solar_cell_0.5_μm_thick_by_direct_absorption_percent": 12.9}, "ground_state": {"method": "r²SCAN", "program": "dft", "energy_above_hull_meV_per_atom": 76, "magnetic_order": "none"}, "notes_on_the_results": {"notes": ["Every transition is moved up by 0.74 eV, which makes the least direct gap 2.39 eV, as in HSE06. The band gap in HSE06 is 2.36 eV, and without phonons nothing is absorbed between the two.", "The transition across r²SCAN's least direct gap, at Γ, is forbidden or nearly so: its Kane energy 2|p|²/m is under 0.01 eV. The first transition at that point whose mean Kane energy is 1 eV or more lies 2.93 eV higher.", "Some polarisation reaches 1 per μm at 2.39 eV, and at 2.70 eV all of them do, a spread of 0.31 eV. The first polarisation lies nearly perpendicular to the bc plane and the last along b, 90° apart.", "Up to 9 eV, the mean ε₂, smoothed by 0.1 eV, has peaks of 1.5 at 3.1 eV, 2.5 at 4.8 eV and 6.8 at 7.6 eV.", "The mean index rises by 0.1503 from 656 to 486 nm, for an Abbe number of 9.0, which doesn't count, since the crystal absorbs at or near those wavelengths.", "Sunlight (AM1.5G) offers 8.0 mA/cm² above the band gap of 2.36 eV, of which a film 500 nm thick on a mirror, with no reflection at its front, absorbs 6.8. With only the radiative loss of a perfect absorber with that gap, a film's efficiency would be 12.9%."]}, "run_times": {"this_property": ["HSE06 single point with band energies (44 atoms, 18 k-points, bands at 8 k-points): 2.6 min on 32 vCPUs (Intel Xeon).", "r²SCAN single point with independent-particle optics (44 atoms, 36 k-points, 18-point k-mesh for the optics, 363 bands, k·p interpolation between the k-points): 88 s on 16 vCPUs (AMD EPYC).", "r²SCAN single point with independent-particle optics (44 atoms, 36 k-points, 1 k-point for the optics, 103 empty bands): 59 s on 16 vCPUs (AMD EPYC).", "Together these used 2.0 vCPU-hours."]}}